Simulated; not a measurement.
{"formula": "Zn2SeS", "space_group": "P3m1", "property": "doping limits", "method": {"name": "r²SCAN supercells of the charged native defects, at one k-point, corrected for their size, and set against HSE06's band edges", "program": "VASP 6.6.1, with our DFT code for the band edges and the permittivity, and pydefect 0.10.1 for the correction", "known_error": "Where two crystals' limits differed by 0.75 eV or more, the one with the lower value had reached the higher measured carrier density in 26 of 26 p-type pairs, mostly against three oxides, and 36 of 47 n-type ones, and in wide gaps the limits can be too hopeful by 0.7 eV or more."}, "notes": ["The limits are from vacancies of Zn, Se and S; interstitial Zn, Se and S; the antisites S on Zn, Se on Zn, Zn on S and Zn on Se. Net charges are in brackets, with any spin. With its electrons paired, each is taken at its usual charges, or, if it has none, at growing charges of both signs, up to one that is too great for it, and beyond 4 only as far as its ions' full charges lead. Unpaired electrons are tried where one of those states has a level for them. A listed state needn't be the defect's stable one anywhere in the gap, and at a high charge may include carriers that the host traps beside it. The supercell has 48 atoms, and its images lie 10.1 Å apart. There, at one mean-value k-point, away from Γ, VASP relaxed 58 defect structures with PBEsol, and then, with r²SCAN, each defect's best at each charge that it held. A relaxation stops, often at its first step in the second functional, once it is predicted to gain under 4 meV more in the first or 8 meV in the second, and that gain is counted. One that runs out of steps may have up to 50 meV left. The size correction (after Kumagai and Oba) uses a static permittivity of 8.7 to 9.2 by axis.", "A limit is the Fermi level at which the first of these native defects costs nothing, and says nothing of whether a dopant dissolves or is shallow.", "The remaining notes are on the crystal's structure and ground state.", "The gap in r²SCAN is typically 20 to 30% too narrow, by our tests."], "caution": "The crystal's structure or ground state is in some doubt; see the notes after the results.", "values": {"host_band_gap_eV": 2.66, "p_type_limit_above_valence_band_eV": -0.59, "n_type_limit_below_conduction_band_eV": 0.03, "growth_for_these_limits": "the best for each doping"}, "structure": {"cell": {"a": 3.903, "c": 6.411}, "sites": [["Zn", "1a", 0, 0, 0], ["Zn", "1b", "1/3", "2/3", 0.4775], ["Se", "1a", 0, 0, 0.6166], ["S", "1b", "1/3", "2/3", 0.1136]], "relaxed_in": "r²SCAN", "starting_structure": "a calculated one from the Open Quantum Materials Database"}, "ground_state": {"method": "r²SCAN", "program": "our DFT code", "energy_above_hull_meV_per_atom": 16, "magnetic_order": "none"}, "notes_on_the_results": {"notes": ["Aligned by the mean electrostatic potential, HSE06's valence-band top lies 0.36 eV below r²SCAN's, and its conduction-band bottom 0.21 eV above r²SCAN's, whose gap is 2.08 eV with the supercell's settings. The chemical potentials are bounded by the crystal's competing phases, calculated in our DFT code with r²SCAN at 0 K. Any lower form of its own formula is ignored. These energies put the crystal 16 meV per atom above its competing phases of other formulas, which is within the functional's error, so it is taken as level with them, which narrows the chemical potentials' range or fixes them.", "p-type limit: −0.59 eV, counted from the valence-band top into the gap, and so inside the band. Only with the Fermi level there would the Se vacancy (2+) and Se on Zn (2+) cost nothing. This is with chemical potentials, counted from the elements at 0 K, of −1.65 eV for Zn, −0.05 eV for Se and −0.31 eV for S, in equilibrium with solid ZnS from the Materials Project and solid ZnSe from the Materials Project.", "In that growth, with the Fermi level at the valence-band top, the formation energies, in the order in which the donors would pin it, are 1.17 eV for the Se vacancy (2+), 1.17 eV for Se on Zn (2+), 1.25 eV for the S vacancy (2+), 1.34 eV for interstitial Zn (2+), 1.89 eV for S on Zn (2+), 4.21 eV for Zn on Se (4+), 4.83 eV for Zn on S (4+), 4.01 eV for Zn on Se (3+, spin 1/2), 4.07 eV for Zn on S (3+, spin 1/2), 1.52 eV for Se on Zn (+, spin 1/2), 3.44 eV for Zn on Se (2+), 3.54 eV for Zn on S (2+), 2.05 eV for S on Zn (+, spin 1/2), 2.78 eV for interstitial Zn (+, spin 1/2), 4.60 eV for Zn on Se (+, spin 1/2) and 4.72 eV for Zn on S (+, spin 1/2). Where a defect costs more at a greater charge, by these energies it never takes that charge with the Fermi level in the gap. Around the Se vacancy (2+), its 4 nearest Zn (at first 2.42 to 2.46 Å away) move about 0.55 Å outwards.", "n-type limit: 0.03 eV, counted from the conduction-band bottom into the gap. With the Fermi level there, the Zn vacancy (2−) costs nothing. The mean of this limit and that from DD-RSH-CAM's edge is too near zero to tell whether n-type doping is hindered. This is with chemical potentials, counted from the elements at 0 K, of 0.00 eV for Zn, −1.70 eV for Se and −1.96 eV for S, in equilibrium with elemental Zn, solid ZnS from the Materials Project and solid ZnSe from the Materials Project.", "In that growth, with the Fermi level at the conduction-band bottom, the formation energies, in the order in which the acceptors would pin it, are −0.06 eV for the Zn vacancy (2−), 1.39 eV for the Se vacancy (2−), 1.50 eV for the S vacancy (2−), 2.45 eV for the Se vacancy (3−, spin 1/2), 2.46 eV for the S vacancy (3−, spin 1/2), 4.65 eV for Zn on S (4−), 2.43 eV for Zn on Se (2−), 3.67 eV for Zn on Se (3−, spin 1/2), 3.71 eV for Zn on S (3−, spin 1/2), 2.53 eV for Zn on S (2−), 5.59 eV for Zn on Se (4−), 3.24 eV for interstitial S (2−), 1.73 eV for the Se vacancy (−, spin 1/2), 3.71 eV for interstitial Se (2−), 1.92 eV for the S vacancy (−, spin 1/2), 2.20 eV for the Zn vacancy (−, spin 1/2), 2.32 eV for Zn on Se (−, spin 1/2), 2.47 eV for Zn on S (−, spin 1/2), 4.05 eV for interstitial Se (−, spin 1/2) and 4.25 eV for interstitial S (−, spin 1/2). Where a defect costs more at a greater charge, by these energies it never takes that charge with the Fermi level in the gap. Around the Zn vacancy (2−), its 3 nearest S (at first 2.37 Å away) move by under 0.05 Å on average, and its nearest Se (at first 2.46 Å away) moves about 0.15 Å inwards.", "HSE06 often falls short in a gap this wide. DD-RSH-CAM, a hybrid whose exact exchange follows the crystal's screening in r²SCAN, puts the band edges 3.3 eV apart, by our DFT code and without spin–orbit coupling. With its edges in place of HSE06's, the same defects would give a p-type limit of −0.24 eV and an n-type limit of 0.31 eV. In our tests on four oxides and nitrides, published n-type limits lay within about 0.2 eV of DD-RSH-CAM's, and three p-type ones between the two hybrids'.", "S on Zn (4+), S on Zn (3+), Se on Zn (4+) and Se on Zn (3+) are left out, since each doesn't hold that charge here, and takes electrons from the valence band or from distant atoms. Whether a defect holds a charge was tested only in PBEsol or r²SCAN, so a state that is left out might be held with the Fermi level between r²SCAN's band edge and HSE06's. The p-type limit lies beyond r²SCAN's own band edge, so such a state could pin the Fermi level sooner. A hole or an electron in a wide orbital that is made of a band's own states is taken to move with that band's edge from r²SCAN to HSE06. The formation energies above include that change, which is 0.36 eV for the Zn vacancy (−, spin 1/2) and 0.43 eV for Zn on Se (4−).", "The remaining notes are on the crystal's structure and ground state.", "Another structure of this formula, one from the Materials Project in space group P-4m2, lies 6 meV per atom below the crystal."]}, "run_times": {"this_property": ["Our DFT code, r²SCAN single point (4 atoms, 144 k-points): 4 s on 4 vCPUs (AMD EPYC).", "Our DFT code, HSE06 single point (4 atoms, 144 k-points): 11 s on 16 vCPUs (AMD EPYC).", "Our DFT code, r²SCAN single point with band energies (4 atoms, 288 k-points, bands at 4 k-points): 7 s on 4 vCPUs (AMD EPYC).", "Our DFT code, r²SCAN DFPT Γ-point phonons, permittivity and Born charges with their ground state (4 atoms, 240 k-points, further k-points of its own for the field's response): 36 s on 4 vCPUs (AMD EPYC).", "pydefect, finite-size charge corrections, 94 runs: 2 to 4 s each on 4 vCPUs (AMD EPYC), summing to 4.7 min.", "Our DFT code, r²SCAN DFPT permittivity and Born charges with their ground state (4 atoms, 240 k-points, further k-points of its own for the field's response): 21 s on 4 vCPUs (AMD EPYC).", "Our DFT code, RPA@r²SCAN dielectric matrix at one q-point with its ground state (4 atoms, 9 k-points, 759 empty bands, 150 eV screening cutoff): 16 s on 4 vCPUs (AMD EPYC).", "Our DFT code, DD-RSH-CAM single point (4 atoms, 144 k-points): 18 s on 16 vCPUs (AMD EPYC).", "Its runs, timed or not, include those on the perfect crystal, and any on an element, but not those behind its hull of competing phases."]}}